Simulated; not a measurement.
{"formula": "C9H9N5O3", "space_group": "Cc", "property": "spin–orbit splittings at the band edges", "method": {"name": "r²SCAN with spin–orbit coupling", "program": "dft", "known_error": "In our tests on 11 semiconductors with no atom heavier than tellurium, r²SCAN's split-off energies were typically 5% under the measured ones (in Carrier and Wei, arXiv:cond-mat/0403409), while its gaps are usually too narrow, and its spin splittings have had only one test against measurement (Sakano et al., arXiv:1205.3005)."}, "notes": ["The bands, and so the gap, were made self-consistent with spin–orbit coupling, with no atom moved.", "Coordinates of k are in the reciprocal axes of the conventional cell.", "The remaining notes are on the crystal's structure and ground state.", "In a crystal of molecules, the gap in r²SCAN+rVV10 was typically 35 to 45% narrower than by G₀W₀ in our tests."], "structure": {"cell": {"a": 6.706, "b": 20.853, "c": 7.221, "beta": 94.86}, "sites": [["C", "4a", 0, 0.0081, 0], ["C", "4a", 0.0303, 0.3364, 0.6808], ["C", "4a", 0.0664, 0.0548, 0.4909], ["C", "4a", 0.114, 0.3583, 0.1535], ["C", "4a", 0.1459, 0.2562, 0.8475], ["C", "4a", 0.1831, 0.4742, 0.0899], ["C", "4a", 0.2486, 0.4106, 0.0892], ["C", "4a", 0.309, 0.4764, 0.5471], ["C", "4a", 0.4395, 0.3963, 0.0377], ["H", "4a", 0.0264, 0.3781, 0.262], ["H", "4a", 0.0345, 0.4849, 0.1298], ["H", "4a", 0.1914, 0.2991, 0.3506], ["H", "4a", 0.1777, 0.2248, 0.9644], ["H", "4a", 0.2162, 0.0656, 0.4548], ["H", "4a", 0.2651, 0.4266, 0.5522], ["H", "4a", 0.3622, 0.1905, 0.5598], ["H", "4a", 0.4528, 0.1198, 0.1412], ["H", "4a", 0.4912, 0.3471, 0.0419], ["O", "4a", 0.0855, 0.115, 0.9986], ["O", "4a", 0.2262, 0.3055, 0.2206], ["O", "4a", 0.2999, 0.0464, 0.909], ["N", "4a", 0.0409, 0.3119, 0.855], ["N", "4a", 0.1233, 0.2984, 0.5725], ["N", "4a", 0.1365, 0.06, 0.966], ["N", "4a", 0.1971, 0.2475, 0.6784], ["N", "4a", 0.4593, 0.1584, 0.505]], "relaxed_in": "r²SCAN+rVV10", "starting_structure": "a measured one from the Crystallography Open Database"}, "values": {"r²SCAN_gap_without_the_coupling_eV": 2.45, "r²SCAN_gap_with_the_coupling_eV": 2.45, "valence_top_at": "near k = (0.42, 0.08, 0.42)", "conduction_bottom_at": "near k = (0.54, 0.12, −0.12)", "valence_spin_splitting_meV": 1, "conduction_spin_splitting_meV": 0}, "ground_state": {"method": "r²SCAN+rVV10", "program": "dft", "energy_above_hull_meV_per_atom": 399, "magnetic_order": "none"}, "notes_on_the_results": {"notes": ["Without the coupling, neither edge is a threefold level that lies clear of the other bands, so no split-off energy is given.", "Spins at the valence edge: the band's two branches lie 1.2 meV apart. The edge lies 0.168 Å⁻¹ from the zone-boundary point k = (0.5, 0.5, −0.5), where time reversal makes them meet, and 1.6 meV higher than the band there. That is more than the splitting, so the edge has been moved by something else, and no linear coefficient describes it.", "Spins at the conduction edge: the band's two branches lie within 1 meV of each other. The edge lies 0.160 Å⁻¹ from the zone-boundary point k = (0.5, 0.5, 0), where time reversal makes them meet, and 1.7 meV lower than the band there. That is more than the splitting, so the edge has been moved by something else, and no linear coefficient describes it."]}, "run_times": {"this_property": ["r²SCAN single point, 2 runs (52 atoms): 17 s (24 k-points) and 32 s (80 k-points) on 16 vCPUs (Intel Xeon).", "r²SCAN single point with band energies, 3 runs (52 atoms, 24 k-points): from 17 s (bands at 15 k-points) to 49 s (bands at 64 k-points) on 16 vCPUs, summing to 85 s.", "r²SCAN+SOC single point with band energies (52 atoms, 24 k-points, with a search for the band edges over many further k-points): 2.9 min on 16 vCPUs (Intel Xeon).", "Together these used 82 vCPU-minutes."]}}